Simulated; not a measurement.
{"formula": "LiMn3(HSeO3)6(SeO3)2", "space_group": "R-3", "property": "lattice thermal conductivity", "of": {"temperature_K": 600}, "method": {"name": "the phonons' Boltzmann equation with three-phonon, four-phonon and isotope scattering but none by spins, and wave-like tunnelling between branches, on forces from r²SCAN+U", "program": "The DFT code, phono3py 4.13 and FourPhonon 1.3, with our own scripts for the force constants", "known_error": "In our tests near 300 K, some in PBEsol, crystals that were too anharmonic for this method or had imaginary modes came out at 0.3 to 4 times the measured value."}, "notes": ["The forces are those of the ferromagnetic state that was calculated, at 0 K. Heat that the spins carry is left out, and so is their scattering of phonons. That scattering would lower the lattice's part, above all where the spins are disordered. In our test at 300 K, MnF₂, MnO and MnTe, and NiO and Fe₂O₃ with a U, came out at 0.7 to 1.4 times their measured conductivities, but Cr₂O₃ at 3.4 times.", "An element's sites are numbered in the order in which the structure lists them.", "Wavevectors q are in the reciprocal axes of the conventional cell.", "The remaining notes are on the crystal's structure and ground state.", "In our tests on oxides, the gap in r²SCAN with a U missed measured ones by 0.5 eV on average, and was about as often too wide as too narrow.", "r²SCAN+U can choose the wrong magnetic order, or give one to a crystal that really has none."], "caution": "Some of these results are doubtful; see the notes after them.", "values": {"conductivity_W_per_m_K": null}, "structure": {"cell": {"a": 11.136, "c": 14.955}, "sites": [["Li", "3a", 0, 0, 0], ["Mn", "9e", 0.5, 0, 0], ["H", "18f", 0.0869, 0.2571, 0.9086], ["Se", "6c", 0, 0, 0.3294], ["Se", "18f", 0.0368, 0.2844, 0.1182], ["O", "18f", -0.0009, 0.2758, 0.2269], ["O", "18f", 0.0117, 0.745, 0.2546], ["O", "18f", 0.0537, 0.1528, 0.3849], ["O", "18f", 0.072, 0.8902, 0.9182]], "relaxed_in": "r²SCAN+U (U = 1.7 eV on Mn)", "starting_structure": "a measured one from the Crystallography Open Database"}, "ground_state": {"method": "r²SCAN+U", "program": "dft", "energy_above_hull_meV_per_atom": 0, "magnetic_order": "ferromagnetic"}, "notes_on_the_results": {"notes": ["The conductivity isn't settled, since the calculation gives its phonons a mean width of 14.4% of their frequencies, which is too wide for the method, whose limit is 8%. That width may be the method's error, since the crystal has stiff bonds, with phonons up to 3089 cm⁻¹, and where such bonds swing, as in a molecular ion, this method can overstate four-phonon scattering. Without four-phonon scattering, whose calculated rates are unsure once they are so high, the mean width would be 6.1%. The fitted force constants give no imaginary phonon.", "The solution itself came to 1.12 W/(m K), as a mean over directions. That and the figures below may be far off, and count as no values. In our tests, crystals that were too anharmonic mostly came out at 0.4 to 0.9 times their measured conductivities, but CuI at 4 times. The force constants were fitted to the forces in 48 randomly displaced supercells, with Born charges found by perturbation theory with PBEsol+U, on the crystal as relaxed in that, with a U of 3.9 eV on Mn.", "By direction, the solution came to 1.22 W/(m K) in the plane of a and b, and 0.92 along c.", "The heat capacity is 2.75 MJ/(m³ K). In displacements as large as classical thermal motion's, the cubic forces are 24% of the harmonic ones. The strongest bonds set that figure, which says little of a loosely held atom. Over all the modes, most of which carry little heat, the phonons' widths are on average 14.4% of their frequencies, and would be 6.1% without four-phonon scattering. Four-phonon collisions make 43% of the scattering of those that carry the heat.", "Half of the heat is carried by phonons below 39 cm⁻¹, and nine tenths below 359, in a spectrum that reaches 3089 and whose widest gap runs from 1290 to 2997. Half is carried by free paths of over 2.2 nm, in modes that hold 0.67% of the heat capacity. Half is carried by phonons that are faster than 2.0 km/s, and half by those that live longer than 1.4 ps. These medians follow whichever modes still carry the heat, so more scattering can raise them.", "By frequency, in steps of 100 cm⁻¹ from zero, the shares of the heat are 76, 8, 5, 3, 3 and 4%, with 2% above 600. By branch, counted from the lowest at each wavevector, the first 6 carry 20, 26, 13, 1, 1 and 1%, and the other 120 together 37%.", "These are the 8 modes with the largest shares of the heat on this mesh of 225 wavevectors, each with its number of equivalent wavevectors, its frequency, speed and lifetime, and their joint share: branch 2 at q = (1/5, 0, 0), ×6, 19 cm⁻¹, 2.7 km/s, 9.0 ps, 8.6%; branch 1 at q = (1/5, 0, 0), ×6, 14 cm⁻¹, 2.1 km/s, 11 ps, 6.9%; branch 3 at q = (1/5, 0, 0), ×6, 30 cm⁻¹, 3.9 km/s, 2.1 ps, 4.2%; branch 2 at q = (1/5, 0, 1/3), ×6, 27 cm⁻¹, 2.6 km/s, 3.6 ps, 3.2%; branch 2 at q = (0, 1/5, 1/3), ×6, 27 cm⁻¹, 2.5 km/s, 2.9 ps, 2.4%; branch 3 at q = (0, 0, 1/3), ×2, 29 cm⁻¹, 3.6 km/s, 3.2 ps, 2.3%; branch 2 at q = (1/5, 1/5, 0), ×6, 33 cm⁻¹, 2.7 km/s, 2.7 ps, 2.1%; branch 1 at q = (1/5, 1/5, 0), ×6, 24 cm⁻¹, 2.0 km/s, 4.8 ps, 2.0%. The modes nearest Γ also stand for the longer waves that the mesh misses, so their shares, and those of the lowest frequencies, depend on the mesh. The four-phonon rates are sampled at random, so the lifetime and share of a mode that is scattered mostly that way can be far off.", "It would be 24% higher without four-phonon scattering, the same with one isotope of each element, and the same by relaxation times. Tunnelling between modes gives 77% of it, or 0.86 W/(m K), which is left out of the shares of the heat above. Our own correction for the longest sound waves, which phono3py's mesh samples poorly, gives 3% of the conductivity. In grains of 100 nm, whose walls scatter every phonon, it is 1.10 W/(m K), or 98% as much. That includes 0.86 W/(m K) of tunnelling, which was calculated again with the walls' scattering added to the modes' widths. Of the heat in those grains, tunnelling aside, half is carried below 42 cm⁻¹ and nine tenths below 370, and the lowest three branches carry 56%. With tunnelling, the conductivity within such a grain is 1.19 W/(m K) along a, 1.19 along b and 0.91 along c. Tunnelling isn't calculated again for the mean values without four-phonon scattering and with one isotope of each element, but is held at 0.86 W/(m K).", "By the fitted force constants, the lowest optical mode at Γ is 44 cm⁻¹, with 60% of its kinetic energy on Se (59% on Se2) and 40% on O (15% on O2 and 11% on O4); and the lowest mode of the waves that double the cell, at q = (1/2, 0, 1/2), is 44 cm⁻¹, with 57% of its kinetic energy on Se (44% on Se2 and 13% on Se1) and 33% on O. A mode can be low because its atoms are heavy, so these shares needn't show which atom is held most loosely.", "At 600 K its phonons are strongly damped. Heat then also shifts their frequencies, which is left out, and can change the value by a third or more. The widths and the four-phonon share may be too high, and the conductivity too low, since the crystal has stiff bonds, with phonons up to 3089 cm⁻¹, and where such bonds swing, as in a molecular ion, this method can overstate four-phonon scattering. Hydrogen's zero-point motion is large, and its effect on the force constants is left out. In our test, r²SCAN gave LiH 1.5 times its measured conductivity, and NaH 3 times a pressed pellet's.", "A separate calculation of its harmonic spectrum, by frozen waves, found no imaginary mode at its own wavevectors."]}, "run_times": {"this_property": ["Drawing of randomly displaced supercells: 4 s on 4 vCPUs (AMD EPYC).", "r²SCAN+U single point, 52 runs (spin-polarised): from 28 s (126 atoms, 4 k-points) to 5.7 min (210 atoms, 2×2×2 k-mesh) on 16 vCPUs, summing to 94 min.", "PBEsol+U single point, 3 runs (42 atoms, spin-polarised): from 8 s (3×3×3 k-mesh) to 31 s (81 k-points) on 16 vCPUs (Intel Xeon), summing to 54 s.", "PBEsol+U search for the lowest filling of the orbitals (42 atoms, 9 k-points, spin-polarised, light settings): 32 s on 4 vCPUs (Intel Xeon).", "PBEsol+U relaxation (42 atoms, 3×3×3 k-mesh, spin-polarised, 9 steps): 40 s on 16 vCPUs (Intel Xeon).", "PBEsol+U single point with band energies, 2 runs (42 atoms, 81 k-points, spin-polarised): 45 s (bands at 40 k-points) and 49 s (bands at 37 k-points) on 16 vCPUs (Intel Xeon).", "PBEsol+U DFPT permittivity and Born charges with their ground state (42 atoms, 32 k-points, further k-points of its own for the field's response, spin-polarised): 99 s on 16 vCPUs (Intel Xeon).", "phono3py and FourPhonon, phonon Boltzmann transport with three-phonon scattering and randomly sampled four-phonon processes, after a fit of force constants to given forces (42 atoms, 225 three-phonon q-points): 17 min on 16 vCPUs (Intel Xeon).", "Together these used 31 vCPU-hours."]}}